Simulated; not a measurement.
{"property": "formation energy and charge levels of a defect in a 2D semiconductor or insulator", "host": "monolayer WSe₂ (2H)", "formula": "WSe2", "defect": "an adatom of Bi", "symbol": "Bi_ad", "series": ["Adatoms on monolayer WSe₂, with what is put in changing", "Monolayers with Bi as an adatom, with the host changing", "Bi_ad in monolayer WSe₂, with the biaxial strain changing"], "method": "Plane-wave PAW DFT in our DFT code, on a free-standing monolayer that repeats only in its plane, with no symmetry and no vibrations. r²SCAN+rVV10 made 96 rough relaxations in a cell of 48 sites at one k-point, from different sites, remade bonds, random moves and net spins, and from the lowest neutral shapes among 120 relaxations in the learned potential PET-MAD and in another. r²SCAN+rVV10 relaxed the lowest few at each charge in the main cell of 108 sites at Γ, and HSE06, which has no dispersion here, relaxed the lowest few of those, and each charge's shape at the next. r²SCAN+rVV10 also tried HSE06's lowest. rev-vdW-DF2 relaxed only r²SCAN+rVV10's lowest, or failing that HSE06's. Each of these three functionals has its own lattice, which is held. Forces were brought under 0.025 eV/Å. The charges from −2 to +2 were tried. The screened hybrid is a single point on HSE06's structure. It is r²SCAN with a share of exact exchange that follows the sheet's calculated screening, from 6% at short range to 100% at long range. Spin–orbit coupling is only in the values that name it, which are single points with any moment along the normal. Each listed charge's lowest state in the main cell was tested by our DFT code's search for lower electronic states. A charged cell is corrected to a lone defect by our own form of the dielectric-slab correction (after Komsa and others, Phys. Rev. X 4, 031044), with r²SCAN+rVV10's static polarisabilities and the far atoms' potentials. The large cell has 243 sites.", "lab_check_and_known_error": "This kind missed its lab check for levels, sites and ionisation energies, and passed it for the type of doping. The levels were measured by tunnelling in Mo and W dichalcogenides on substrates, while these sheets are free, and are themselves uncertain by 0.1 to 0.35 eV. With spin–orbit shifts added, HSE06's one-electron levels missed 21 measured depths by 0.30 eV on average (14% of the gap, against a mark of 10%), mostly by being shallower, and ordered 87% of clearly different pairs rightly. Its charge transition levels missed 12 by 0.29 eV (15%), the screened hybrid's by 0.27 (14%), and both ordered only 55% rightly. HSE06 had the measured type of doping in 24 of 26 cases, and the site, shape or spin in 10 of 14, some of them measured on thicker crystals, and two hosts' ionisation energies missed by 3% on average. Before doubtful measurements were set aside those were 25 of 29, 10 of 15 and, for three hosts, 6%. No formation energy was checked against a measurement. In r²SCAN+rVV10, and mostly in Mo and W dichalcogenides, a cell about twice as large moved formation energies and levels by 0.02 eV on average (under 1% of the mean energy or gap), though a shallow carrier's can move by 0.2. In that functional VASP repeated 49 formation energies to 0.02 eV on average (0.7% of their mean size), and 99 levels to under 0.01 eV (0.3% of the gap). In 59 cases from across this kind, a search with three times the starts found an HSE06 state that was over 0.1 eV lower (4% of a typical gap) at 10 of 195 charges, by up to 0.85 eV, though at none in a Mo or W dichalcogenide.", "definitions": "A defect counts as named while its guests stay near their sites and no other atom leaves its own by most of a bond. Other defects of the same atoms, such as swaps, weren't searched in full. Charge transition levels are thermodynamic, between the lowest shapes and spins found at each charge, and include the weakly screened energy of charging a sheet in vacuum. Of the band gaps, only the screened hybrid's and G₀W₀'s have that energy too, so a level just beyond another method's edge (a negative depth) can be inside a free sheet's gap. The screened hybrid's depths can be a few tenths of an eV too large, as its gap is mostly wider than G₀W₀'s and lacks spin–orbit coupling. A substrate or a dielectric would narrow the gap, and make donors and acceptors shallower. A carrier spreads over the cell if its mean weight on the outer half of the atoms is over 60% of that on all. A charge that is only such a carrier isn't counted, and a method that doesn't hold a charge has no value for its levels. A defect that is positive at mid-gap acts as a donor, and one that is negative as an acceptor, while a neutral one may still be a deep trap. There two charges are given where a level lies within 0.1 eV, and a neutral defect's spread carrier counts as given up. The screening length is 2π times the in-plane polarisability. One-electron levels are Kohn–Sham eigenvalues above that method's valence band, aligned by the far atoms with no charge correction. They're among the ten bands on either side of the last filled one, less those that spread over the cell. Without spin or spin–orbit coupling each holds two electrons. HSE06's solid reservoirs have r²SCAN+rVV10's cells, which are scaled to its own minimum unless they hold layers, chains or molecules. In a limit that is rich in one of the host's elements, the monolayer sets the other's, and no further compound is considered. A method in which the monolayer is unstable against its elements has no such limits. Heights count from the bent sheet, and nearest atoms are in Å from the defect's middle, with z along the normal. Moments are Hirshfeld's. A small v is a vacancy.", "notes": ["Bi_ad(+1) ended with other moments in r²SCAN+rVV10 with spin–orbit coupling than it started with.", "Bi_ad(0) has its shortest bond at 3.68 Å in r²SCAN+rVV10, which has dispersion, against HSE06's 3.99.", "At the charge +2, HSE06 didn't hold a further hole at the defect.", "At the charge -2, HSE06 didn't hold a further electron at the defect."], "host_values": {"lattice_constants_Å": {"HSE06": [3.287], "r²SCAN+rVV10": [3.299], "rev-vdW-DF2": [3.304]}, "bonds_in_HSE06_Å": {"W–Se": [2.52]}, "band_gap_eV": {"HSE06": 2.08, "screened hybrid": 2.58, "r²SCAN+rVV10": 1.7, "rev-vdW-DF2": 1.6, "r²SCAN+rVV10 with spin–orbit coupling": 1.41, "G₀W₀ from r²SCAN, on HSE06's structure": 2.35}, "valence_band_from_the_vacuum_eV": {"HSE06": -5.47, "screened hybrid": -5.77, "r²SCAN+rVV10": -5.34, "rev-vdW-DF2": -5.31, "r²SCAN+rVV10 with spin–orbit coupling": -5.09}, "static_screening_length_in_r²SCAN+rVV10_Å": 44.1, "formation_energy_eV_per_formula_unit": {"HSE06": -1.94, "r²SCAN+rVV10": -1.62, "rev-vdW-DF2": -1.48}}, "formation_energy_when_neutral_eV": {"from solid Bi (R-3m)": {"HSE06": 2.24, "r²SCAN+rVV10": 2.26, "rev-vdW-DF2": 2.45, "r²SCAN+rVV10 in the large cell": 2.26}}, "energy_released_as_the_free_neutral_atom_joins_the_sheet_eV": {"HSE06": 0.05, "r²SCAN+rVV10": 0.29, "rev-vdW-DF2": 0.34, "r²SCAN+rVV10 in the large cell": 0.29}, "charge_with_the_Fermi_level_at_mid_gap": {"HSE06": "0", "screened hybrid": "0", "r²SCAN+rVV10": "0", "rev-vdW-DF2": "0"}, "charges_stable_within_the_gap": {"HSE06": [1, 0], "screened hybrid": [1, 0]}, "charge_transition_levels": [{"transition": "(+1/0)", "from_the_vacuum_eV": {"HSE06": -5.3, "screened hybrid": -5.35, "r²SCAN+rVV10": -5.28, "rev-vdW-DF2": -5.23, "r²SCAN+rVV10 with spin–orbit coupling": -5.2, "r²SCAN+rVV10 in the large cell": -5.26}, "above_the_valence_band_eV": {"HSE06": 0.17, "screened hybrid": 0.42, "r²SCAN+rVV10": 0.07, "rev-vdW-DF2": 0.08, "r²SCAN+rVV10 with spin–orbit coupling": -0.11, "r²SCAN+rVV10 in the large cell": 0.08}, "below_the_conduction_band_eV": {"HSE06": 1.9, "screened hybrid": 2.16, "r²SCAN+rVV10": 1.64, "rev-vdW-DF2": 1.52, "r²SCAN+rVV10 with spin–orbit coupling": 1.52, "r²SCAN+rVV10 in the large cell": 1.62}}, {"transition": "(0/-1)", "caution": "Some of these results are doubtful; see the notes after them.", "from_the_vacuum_eV": {"HSE06": -3.08, "screened hybrid": -3.14, "r²SCAN+rVV10": -3.28, "rev-vdW-DF2": -3.59, "r²SCAN+rVV10 with spin–orbit coupling": -3.31, "r²SCAN+rVV10 in the large cell": -3.29}, "above_the_valence_band_eV": {"HSE06": 2.39, "screened hybrid": 2.63, "r²SCAN+rVV10": 2.07, "rev-vdW-DF2": 1.72, "r²SCAN+rVV10 with spin–orbit coupling": 1.78, "r²SCAN+rVV10 in the large cell": 2.05}, "below_the_conduction_band_eV": {"HSE06": -0.31, "screened hybrid": -0.05, "r²SCAN+rVV10": -0.36, "rev-vdW-DF2": -0.12, "r²SCAN+rVV10 with spin–orbit coupling": -0.36, "r²SCAN+rVV10 in the large cell": -0.35}, "notes_on_the_results": {"caution": ["At the charge -1 the carrier is lower when spread over the cell in HSE06 and r²SCAN+rVV10, where a higher state that holds it is counted."]}}], "agreement_of_the_methods": "HSE06, r²SCAN+rVV10 and rev-vdW-DF2 agree on the sign of the formation energy from the elements, and span 0.21 eV, or 9% of the largest. HSE06, screened hybrid, r²SCAN+rVV10 and rev-vdW-DF2 agree on its charge at mid-gap. From the vacuum, the 4 functionals' (+1/0) levels span 0.12 eV, or 6% of HSE06's gap. From the vacuum, the 4 functionals' (0/-1) levels span 0.51 eV, or 25% of HSE06's gap.", "states": [{"charge": 1, "method": "HSE06", "net_spin_μB": 2, "structure": "One Bi lies 2.63 Å beyond the sheet's outer plane of atoms, in line with a site of Se along the normal, with 1 Se at 2.71 Å.", "largest_moments_μB": ["Bi 1.78"], "Bader_charges_e": ["Bi +0.57"], "one_electron_levels_in_the_gap_eV": {"HSE06": ["1.28: up, empty, 48% on Bi, 29% on Se, 23% on W", "0.96 (×2): down, empty, 74% on Bi, 15% on Se, 10% on W", "1.71: down, empty, 41% on Bi, 31% on Se, 29% on W"], "r²SCAN+rVV10 with spin–orbit coupling": ["0.18 (×2): empty", "1.23 (×2): empty"]}, "charge_correction_eV": 0.93, "nearest_atoms": ["Bi 0.00 0.00 4.30", "Se 0.00 0.01 1.59", "Se -1.65 -2.86 1.68", "Se 1.66 -2.86 1.68", "Se -3.31 0.01 1.68", "Se 3.31 0.01 1.68", "Se -1.65 2.88 1.68", "Se 1.66 2.88 1.68"]}, {"charge": 0, "method": "HSE06", "net_spin_μB": 3, "structure": "One Bi lies 3.52 Å beyond the sheet's outer plane of atoms, in a hollow, with 3 Se at 4.00 Å. No covalent bond's length joins the Bi to the sheet.", "largest_moments_μB": ["Bi 2.80"], "Bader_charges_e": ["Bi +0.04"], "one_electron_levels_in_the_gap_eV": {"HSE06": [], "r²SCAN+rVV10 with spin–orbit coupling": ["0.43: filled"]}, "nearest_atoms": ["Bi 0.00 0.00 5.18", "Se -1.64 0.95 1.66", "Se 0.01 -1.90 1.66", "Se 1.65 0.95 1.66", "Se -3.28 -1.90 1.66", "Se 0.01 3.80 1.66", "Se 3.30 -1.90 1.66"], "next_states_found": [{"higher_by_eV": {"HSE06": 0.4}, "net_spin_μB": 1, "structure": "One Bi lies 2.62 Å beyond the sheet's outer plane of atoms, in line with a site of Se along the normal, with 1 Se at 2.66 Å."}]}, {"charge": -1, "method": "HSE06", "net_spin_μB": 2, "structure": "One Bi lies 2.95 Å beyond the sheet's outer plane of atoms, in a hollow, with 3 Se at 3.47 Å.", "largest_moments_μB": ["Bi 2.10"], "Bader_charges_e": ["Bi -0.18"], "one_electron_levels_in_the_gap_eV": {"HSE06": ["0.44 (×2): up, filled, 85% on Bi, 10% on Se, 5% on W", "1.06: up, filled, 63% on Bi, 20% on Se, 17% on W", "1.81: down, filled, 35% on Bi, 33% on W, 32% on Se"], "r²SCAN+rVV10 with spin–orbit coupling": ["0.34: filled", "0.92: filled", "1.33: filled"]}, "charge_correction_eV": 0.9, "nearest_atoms": ["Bi 0.00 0.00 4.63", "Se -1.63 0.94 1.71", "Se 1.63 0.94 1.71", "Se 0.00 -1.88 1.71", "Se 0.00 3.80 1.68", "Se -3.29 -1.90 1.68", "Se 3.29 -1.90 1.68"], "next_states_found": [{"higher_by_eV": {"HSE06": 0.06}, "net_spin_μB": 0, "structure": "One Bi lies 2.56 Å beyond the sheet's outer plane of atoms, in line with a site of Se along the normal, with 1 Se at 2.57 Å."}]}], "lowest_neutral_shapes_of_the_search": [{"method": "r²SCAN+rVV10, roughly, in the small cell", "above_the_lowest_eV": 0.0, "net_spin_μB": 3, "structure": "One Bi lies 3.17 Å beyond the sheet's outer plane of atoms, in a hollow, with 3 Se at 3.70 (×2) and 3.71 Å. No covalent bond's length joins the Bi to the sheet."}, {"method": "r²SCAN+rVV10, roughly, in the small cell", "above_the_lowest_eV": 0.35, "net_spin_μB": 1, "structure": "One Bi lies 2.60 Å beyond the sheet's outer plane of atoms, in line with a site of Se along the normal, with 1 Se at 2.65 Å."}, {"method": "r²SCAN+rVV10, roughly, in the small cell", "above_the_lowest_eV": 0.47, "net_spin_μB": 1, "structure": "One Bi lies 2.89 Å beyond the sheet's outer plane of atoms, in a hollow, with 3 Se at 3.46 Å."}], "run_times": ["r²SCAN+rVV10 single point in our DFT code (48 atoms): 18 s on 4 vCPUs (AMD EPYC).", "r²SCAN+rVV10 rough relaxations of the search, up to eight in turn, in our DFT code, 16 runs (49 atoms): 47 to 8,830 s each on 4 vCPUs (AMD EPYC, Intel Xeon).", "relaxations with a learned potential, and not DFT (49 atoms): 13 s on one shared H100.", "relaxations with the learned potential PET-MAD, and not DFT (49 atoms): 161 s on 16 vCPUs (AMD EPYC).", "r²SCAN+rVV10 single point in our DFT code, 5 runs (108 to 109 atoms): 36 to 118 s each on 16 vCPUs (AMD EPYC).", "r²SCAN+rVV10 relaxation in our DFT code, 11 runs (109 atoms): 65 to 3,400 s each on 16 vCPUs (AMD EPYC, Intel Xeon).", "HSE06 single point in our DFT code (108 atoms): 14 s on one H200.", "HSE06 relaxation in our DFT code, 8 runs (109 atoms): 17 to 33 s each on one H200.", "HSE06 relaxation in our DFT code, 2 runs (109 atoms): 20 to 26 s each on one H100.", "HSE06 relaxation in our DFT code (109 atoms): 3,028 s on 16 vCPUs (Intel Xeon).", "HSE06 search for a lower electronic state in our DFT code, 3 runs (109 atoms): 33 to 45 s each on one H200.", "r²SCAN+rVV10 search for a lower electronic state in our DFT code, 4 runs (109 atoms): 150 to 1,206 s each on 16 vCPUs (AMD EPYC, Intel Xeon).", "screened hybrid single point in our DFT code (108 atoms): 24 s on one H100.", "screened hybrid single point with a search for a lower electronic state in our DFT code, 2 runs (109 atoms): 93 to 126 s each on one H200.", "rev-vdW-DF2 single point in our DFT code (108 atoms): 27 s on 16 vCPUs (AMD EPYC).", "rev-vdW-DF2 relaxation with a search for a lower electronic state in our DFT code, 3 runs (109 atoms): 116 to 134 s each on 16 vCPUs (AMD EPYC).", "r²SCAN+rVV10 spin–orbit single point in our DFT code (108 atoms): 14 s on one H100.", "r²SCAN+rVV10 spin–orbit single point with a search for a lower electronic state in our DFT code, 2 runs (109 atoms): 31 to 52 s each on one H200.", "r²SCAN+rVV10 single point in our DFT code (243 atoms): 13 s on one H200.", "r²SCAN+rVV10 relaxation in our DFT code, 3 runs (244 atoms): 216 to 325 s each on 32 vCPUs (AMD EPYC).", "screened hybrid single point with a search for a lower electronic state in our DFT code (109 atoms): 95 s on one H100.", "HSE06 search for a lower electronic state in our DFT code (109 atoms): 1,365 s on 32 vCPUs (Intel Xeon).", "r²SCAN+rVV10 spin–orbit single point with a search for a lower electronic state in our DFT code (109 atoms): 49 s on one H100."]}